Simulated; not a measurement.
{"formula": "Ba3Zn2Sn3", "space_group": "Cmcm", "property": "Bader charges", "method": {"name": "r²SCAN, with Bader's analysis of the density", "program": "our DFT code", "known_error": "In our tests on over 100 crystals, our DFT code's and VASP's mean charges of an element differed by 0.01 e in the median, and by about 0.3 e at most, in perchlorates, where our DFT code's match a calculation with all the electrons."}, "notes": ["Sites are numbered by element in the order of the structure's list, and are given only where an element's atoms differ by 0.05 e or more.", "A Bader charge is not an oxidation state: in a salt it's usually smaller, and in an alloy it also counts how the atoms share the space.", "Our own script averages the atoms' charges, and gives any maximum of the density on a bond between two like atoms of a non-metal or metalloid to those atoms.", "Electrons between the atoms, as in an electride, count as an atom's unless the density has a maximum there.", "The values leave out spin–orbit coupling."], "values": {"mean_charges_e": {"Ba": 1.22, "Zn": -0.3, "Sn": -1.03}, "charges_of_unlike_sites_e": {"Ba1": 1.16, "Ba2": 1.25, "Sn1": -1.24, "Sn2": -0.92}, "mean_basin_volumes_Å3": {"Ba": 31.1, "Zn": 25.1, "Sn": 42.0}}, "structure": {"cell": {"a": 4.737, "b": 12.815, "c": 17.752}, "sites": [["Ba", "4c", 0, 0.0481, 0.25], ["Ba", "8f", 0, 0.3512, 0.0958], ["Zn", "8f", 0, 0.3648, 0.6214], ["Sn", "4c", 0, 0.7608, 0.25], ["Sn", "8f", 0, 0.0811, 0.0558]], "relaxed_in": "r²SCAN", "starting_structure": "a calculated one from the Alexandria database"}, "ground_state": {"method": "r²SCAN", "program": "our DFT code", "energy_above_hull_meV_per_atom": 78, "magnetic_order": "none"}, "run_times": {"this_property": ["Our DFT code, r²SCAN single point with Bader charges (16 atoms, 192 k-points): 34 s on 16 vCPUs (Intel Xeon)."]}}